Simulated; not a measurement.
{"formula": "Sc2Zr4Sn3N3", "space_group": "C2/c", "property": "Bader charges", "method": {"name": "r²SCAN, with Bader's analysis of the density", "program": "our DFT code", "known_error": "In our tests on over 100 crystals, our DFT code's and VASP's mean charges of an element differed by 0.01 e in the median, and by about 0.3 e at most, in perchlorates, where our DFT code's match a calculation with all the electrons."}, "notes": ["A Bader charge is not an oxidation state: in a salt it's usually smaller, and in an alloy it also counts how the atoms share the space.", "Our own script averages the atoms' charges, and gives any maximum of the density on a bond between two like atoms of a non-metal or metalloid to those atoms.", "Electrons between the atoms, as in an electride, count as an atom's unless the density has a maximum there.", "The values leave out spin–orbit coupling."], "values": {"mean_charges_e": {"Sc": 1.56, "Zr": 1.52, "Sn": -1.07, "N": -1.99}, "mean_basin_volumes_Å3": {"Sc": 10.6, "Zr": 14.7, "Sn": 28.7, "N": 13.4}}, "structure": {"cell": {"a": 9.933, "b": 5.741, "c": 14.834, "beta": 102.82}, "sites": [["Sc", "8f", 0.0545, 0.082, 0.9159], ["Zr", "8f", 0.1111, 0.4153, 0.0842], ["Zr", "8f", 0.2228, 0.4171, 0.4158], ["Sn", "4e", 0, 0.5874, 0.25], ["Sn", "8f", 0.1653, 0.082, 0.2502], ["N", "4c", 0.25, 0.25, 0], ["N", "8f", 0.0823, 0.2469, 0.5]], "relaxed_in": "r²SCAN", "starting_structure": "a calculated one from the Open Quantum Materials Database"}, "ground_state": {"method": "r²SCAN", "program": "our DFT code", "energy_above_hull_meV_per_atom": 82, "magnetic_order": "none"}, "run_times": {"this_property": ["Our DFT code, r²SCAN single point with Bader charges (24 atoms, 243 k-points): 66 s on 16 vCPUs (Intel Xeon)."]}}